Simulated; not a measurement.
{"formula": "Sr2CoGaN", "space_group": "P4/mmm", "property": "magnetic moments under pressure", "method": {"name": "r²SCAN, from cells of slightly less and more volume with the shape and atoms relaxed, at 0 K", "program": "dft", "known_error": "In our tests of r²SCAN on three strongly magnetic metals, the net moment's fall with pressure was within 12% of the measured one in two of them, but three times too small in YFe₂, and in 29 crystals whose d ln m/d ln V was 1 or more, another meta-GGA found no magnetic order in half, and typically differed by a factor of two in the rest."}, "notes": ["The remaining notes are on the crystal's structure and ground state.", "r²SCAN can give a metal moments that are too large, or that the real one lacks, and can choose the wrong order.", "r²SCAN puts the magnetic metals Cr, Fe and Co too low in energy beside many of their compounds, so this crystal's energy above the hull may be too high."], "values": {"log_moment_slope_with_log_volume": 0.85, "hydrostatic_bulk_modulus_GPa": 55.9}, "structure": {"cell": {"a": 5.514, "c": 3.57}, "sites": [["Sr", "2e", 0, 0.5, 0.5], ["Co", "1a", 0, 0, 0], ["Ga", "1c", 0.5, 0.5, 0], ["N", "1b", 0, 0, 0.5]], "relaxed_in": "r²SCAN", "starting_structure": "a calculated one from the Alexandria database"}, "ground_state": {"method": "r²SCAN", "program": "dft", "energy_above_hull_meV_per_atom": 116, "magnetic_order": "antiferromagnetic"}, "notes_on_the_results": {"notes": ["With 2% less and more volume (steps of 0.02 in ln V), and the shape and atoms relaxed, in the same magnetic order, the pressure changes by +1.17 and −1.07 GPa, which is a bulk modulus of 55.9 GPa. Each 1% of volume changes a by 0.42% and c by 0.17%.", "The integral of the spin density's size, which is 0.57 μB per atom, changes by −1.72% when squeezed and by +1.67% when stretched, so d ln m/d ln V is 0.85."]}, "run_times": {"this_property": ["r²SCAN relaxation in a fixed cell, 5 runs (10 atoms, 392 k-points, spin-polarised, 1 step): 15 to 23 s each on 16 vCPUs (Intel Xeon), summing to 1.7 min."]}}